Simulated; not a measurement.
{"formula": "Nd4MgRu", "space_group": "F-43m", "property": "electric field gradients and quadrupole couplings", "method": {"name": "r²SCAN", "program": "our DFT code", "known_error": "In our tests on 74 crystals, 83 quadrupole couplings of various elements lay typically 10% from the measured ones, and within 25% four times in five, though small ones can be far off."}, "notes": ["The gradients are for atoms at rest. Vzz is the tensor's principal value of largest size. A coupling is the size of eQVzz/h, for the isotope's tabulated quadrupole moment Q (Stone, IAEA, INDC(NDS)-0833, 2021). A site's number counts its element's sites in the structure's order.", "In our tests on five metals of lanthanides with 4f in the core, each relaxed in both codes, our DFT code's and VASP's gradients at atoms other than the lanthanide and Pt differed by up to a quarter, and small ones and their asymmetries by more.", "Any hyperfine field from the 4f moments of Nd is left out.", "The remaining notes are on the crystal's structure and ground state.", "Nd is calculated as trivalent, with its 4f electrons held in the core, so their moment and levels are left out. Its PAW file is pslibrary's, regenerated with an added f projector that was set by agreement with VASP."], "caution": "Some of these results are doubtful; see the notes after them.", "values": {"sites": {"Nd1": {"Vzz_1e21_V_per_m2": null}, "Nd2": {"Vzz_1e21_V_per_m2": null}, "Nd3": {"Vzz_1e21_V_per_m2": null}, "Mg": {"Vzz_1e21_V_per_m2": -0.24, "asymmetry": 0.0, "Vzz_axis": "along ⟨111⟩", "isotope": "25Mg", "quadrupole_coupling_size_MHz": 1.17, "highest_NQR_line_MHz": 0.351}, "Ru": {"Vzz_1e21_V_per_m2": 6.72, "asymmetry": 0.0, "isotope": "101Ru", "quadrupole_coupling_size_MHz": 74.8, "highest_NQR_line_MHz": 22.4}}}, "structure": {"cell": {"a": 14.105}, "sites": [["Nd", "16e", 0.0938, 0.0938, 0.0938], ["Nd", "24f", 0.3117, 0, 0], ["Nd", "24g", 0.5616, 0.25, 0.25], ["Mg", "16e", 0.328, 0.328, 0.328], ["Ru", "16e", 0.8873, 0.8873, 0.8873]], "relaxed_in": "r²SCAN", "starting_structure": "a calculated one from the Materials Project"}, "ground_state": {"method": "r²SCAN", "program": "our DFT code", "energy_above_hull_meV_per_atom": 0, "magnetic_order_without_4f_moments": "none"}, "notes_on_the_results": {"notes": ["In 10²¹ V/m², Vzz comes out as −6.09 (asymmetry 0.00) at Nd1, +0.99 (asymmetry 0.01) at Nd2 and −3.08 (asymmetry 0.43) at Nd3. That isn't given as a value, since the 4f electrons are frozen as a round shell, which leaves out their own gradient.", "Among the atoms of Mg, Vzz lies along 4 different directions.", "At Ru, a coarser mesh of k-points may change the gradient by up to a quarter, or by 0.04 × 10²¹ V/m² where it is small."]}, "run_times": {"this_property": ["Our DFT code, r²SCAN single point with electric field gradients (24 atoms, 7×7×7 k-mesh): 37 s on 16 vCPUs (AMD EPYC).", "Our DFT code, r²SCAN single point with electric field gradients (24 atoms, 5×5×5 k-mesh): 46 s on 4 vCPUs (AMD EPYC).", "Together these used 13 vCPU-minutes."]}}